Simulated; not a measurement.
{"pair": "P–Ge", "atomic_numbers": [15, 32], "series": ["Short-range repulsion between P and another atom", "Short-range repulsion between Ge and another atom"], "about": "The energy of two neutral atoms as they're pushed together, over that of the separate atoms in the same method. It sets how an ion scatters and slows in plasma etching, sputtering and implantation. Each value is that of the lowest electronic state found with the nuclei at rest. A real collision can be too fast to stay in that state, and can eject electrons, and in a solid the neighbours change the last few eV.", "method": "All-electron calculations in PySCF, spin-unrestricted, with scalar relativity (spin-free X2C), Gaussian nuclei, density fitting and no spin–orbit coupling. The basis is Dyall's uncontracted all-electron triple-zeta one, to which we added even-tempered diffuse functions, and d and f functions in its gaps. It has no counterpoise correction. Of the functionals, r²SCAN is the main one, and only ωB97M-V has a term for dispersion.", "search": "At each distance r²SCAN searched the spins and the numbers of filled σ, π, δ and φ orbitals, in the like double-zeta basis, with real orbitals and the symmetry C2v. It moved one electron at a time, tried the neighbouring distances' configurations and orbitals, and tried opposite spins on the two atoms. The other methods ranked up to twelve of its configurations within 2 eV of its lowest, in that basis. Its own lowest few and each of theirs were then run in the triple-zeta basis, where each method gives its lowest. They all start from r²SCAN's orbitals, so they can miss a state that it puts higher or lacks, as where Hartree–Fock would part the two spins further, or slide into another of the same symmetry. No solution's stability was tested, so one may be a saddle point, and too high. For each free atom, up to eight within 2 eV were run in every method. A d-block atom was also run from every high-spin filling of its s and d orbitals, and of their hybrids. Under about 100 eV, Hartree–Fock then made a like search of its own for the pair, and gives the lower of its two results. MP2 and CCSD(T) weren't run on that search's states.", "correlated_methods": "CCSD(T) is unrestricted MP2 in the triple-zeta basis, plus the difference between CCSD(T) and MP2 in the double-zeta one, without its highest empty orbitals. For the pair it's the lowest over the configurations that are lowest in r²SCAN, ωB97M-V or MP2. A run with an amplitude over 0.6 has broken down, and isn't counted, for the pair or for an atom. CCSD(T) also needs the same Hartree–Fock determinant in both bases. So under 100 eV it isn't given where a jump in the difference between their MP2 correlation energies suggests otherwise, as at about 0.2% of points. MP2 and CCSD(T) correlate the outer 35 of the 47 electrons, and are given only at distances where a gap still lies between those and the rest. In MP2 tests of four heavy pairs that freeze shallow shells, that raised the repulsion by up to 4% at 20 to 110 eV, and by up to 16% at a few eV.", "formulas": "ZBL, Kr–C and Molière aren't calculations of this pair. They're the general screened Coulomb formulas that simulators of sputtering and implantation use, with the last two on Firsov's screening length, as in SDTrimSP's manual (Mutzke et al., report IPP 2019-02).", "numerical_checks": "A sample of 89 pairs was searched again, about twice as widely. Atoms with open d shells are the hardest to search, and there is one such atom in 39 of those pairs, and two in 14. Of the sample's 1845 distances, the second search was over 0.05 eV lower at 5 (at worst by 0.08 eV, for Mg–La at 2.2 Å, or 4% of its energy of 2.11 eV), and the first at 4 (at worst by 0.12 eV, for Br–Zr at 2 Å, or 7.1% of its energy of -1.67 eV). At 24 test geometries of 12 pairs, a much finer grid, exact integrals on the same density, and dropping fewer nearly dependent functions each moved r²SCAN's repulsion by at most 0.004 eV, and at most 0.7%.", "lab_check": "This sort of pair hasn't been checked against measurements, which we have only for pairs of noble gases. Pairs of noble gases missed our check against 26 curves of 14 pairs, which were fitted to the scattering of fast beams between 1954 and 1974, and mostly come from one review (Leonas, Sov. Phys. Usp. 15, 266 (1973)). At the middles of those curves, from 0.4 to 78 eV, r²SCAN's closest approach is off by a mean 5.4% (the mark was 5%, the signed mean is +3.7% and the worst 13%), CCSD(T)'s by 5.4% and the ZBL formula's by 9.7%. In its changes between pairs, of a mean 0.61 Å, r²SCAN is off by 21% (the mark was a third), with the right sign in 219 of the 222 over 0.1 Å.", "free_atoms_in_r²SCAN": {"P": {"spin": 3, "highest_filled_level_eV": -6.68}, "Ge": {"spin": 2, "highest_filled_level_eV": -4.69}}, "energies_eV": [{"distance_Å": 0.2, "r²SCAN": 9091.9, "LDA": 9074.0, "PBE0": 9088.3, "ωB97M-V": 9092.5, "Hartree–Fock": 9100.1, "MP2": 9094.8, "CCSD(T)": 9094.9, "ZBL": 8915.9, "Kr–C": 8988.3, "Molière": 8702.6}, {"distance_Å": 0.25, "r²SCAN": 5676.7, "LDA": 5662.3, "PBE0": 5674.6, "ωB97M-V": 5678.2, "Hartree–Fock": 5686.1, "MP2": 5680.3, "CCSD(T)": 5680.2, "ZBL": 5535.7, "Kr–C": 5647.3, "Molière": 5567.2}, {"distance_Å": 0.3, "r²SCAN": 3680.1, "LDA": 3668.0, "PBE0": 3678.5, "ωB97M-V": 3681.5, "Hartree–Fock": 3688.4, "MP2": 3682.5, "CCSD(T)": 3682.9, "ZBL": 3635.2, "Kr–C": 3753.5, "Molière": 3801.1}, {"distance_Å": 0.35, "r²SCAN": 2480.1, "LDA": 2470.2, "PBE0": 2478.7, "ωB97M-V": 2481.3, "Hartree–Fock": 2485.8, "MP2": 2481.6, "CCSD(T)": 2481.8, "ZBL": 2488.3, "Kr–C": 2595.9, "Molière": 2717.1}, {"distance_Å": 0.4, "r²SCAN": 1741.9, "LDA": 1733.5, "PBE0": 1740.8, "ωB97M-V": 1743.1, "Hartree–Fock": 1746.6, "MP2": 1743.1, "CCSD(T)": 1743.2, "ZBL": 1759.4, "Kr–C": 1849.9, "Molière": 2007.5}, {"distance_Å": 0.45, "r²SCAN": 1270.4, "LDA": 1262.7, "PBE0": 1269.3, "ωB97M-V": 1271.0, "Hartree–Fock": 1275.0, "MP2": 1271.2, "CCSD(T)": 1271.3, "ZBL": 1277.0, "Kr–C": 1350.0, "Molière": 1519.6}, {"distance_Å": 0.5, "r²SCAN": 952.0, "LDA": 945.0, "PBE0": 951.3, "ωB97M-V": 952.7, "Hartree–Fock": 957.6, "MP2": 953.0, "CCSD(T)": 953.4, "ZBL": 947.1, "Kr–C": 1004.8, "Molière": 1171.3}, {"distance_Å": 0.6, "r²SCAN": 536.7, "LDA": 531.5, "PBE0": 536.6, "ωB97M-V": 537.4, "Hartree–Fock": 541.7, "MP2": 537.1, "CCSD(T)": 537.8, "ZBL": 548.2, "Kr–C": 583.7, "Molière": 723.3}, {"distance_Å": 0.7, "r²SCAN": 303.3, "LDA": 299.7, "PBE0": 303.5, "ωB97M-V": 304.0, "Hartree–Fock": 306.9, "MP2": 303.3, "CCSD(T)": 303.7, "ZBL": 334.2, "Kr–C": 356.4, "Molière": 462.6}, {"distance_Å": 0.8, "r²SCAN": 180.2, "LDA": 177.4, "PBE0": 180.5, "ωB97M-V": 180.8, "Hartree–Fock": 183.4, "MP2": 180.2, "CCSD(T)": 180.6, "ZBL": 211.7, "Kr–C": 226.2, "Molière": 302.9}, {"distance_Å": 0.9, "r²SCAN": 112.6, "LDA": 110.3, "PBE0": 113.0, "ωB97M-V": 113.1, "Hartree–Fock": 115.9, "MP2": 112.6, "CCSD(T)": 113.1, "ZBL": 138.2, "Kr–C": 147.9, "Molière": 201.7}, {"distance_Å": 1.0, "r²SCAN": 72.72, "LDA": 70.66, "PBE0": 73.09, "ωB97M-V": 73.16, "Hartree–Fock": 76.06, "MP2": 72.81, "CCSD(T)": 73.27, "ZBL": 92.36, "Kr–C": 98.94, "Molière": 136.1}, {"distance_Å": 1.1, "r²SCAN": 47.35, "LDA": 45.47, "PBE0": 47.69, "ωB97M-V": 47.69, "Hartree–Fock": 50.74, "MP2": 47.46, "CCSD(T)": 47.95, "ZBL": 62.99, "Kr–C": 67.42, "Molière": 92.75}, {"distance_Å": 1.2, "r²SCAN": 30.27, "LDA": 28.52, "PBE0": 30.56, "ωB97M-V": 30.53, "Hartree–Fock": 33.64, "MP2": 30.39, "CCSD(T)": 30.87, "ZBL": 43.72, "Kr–C": 46.6, "Molière": 63.75}, {"distance_Å": 1.3, "r²SCAN": 18.47, "LDA": 16.85, "PBE0": 18.73, "ωB97M-V": 18.67, "Hartree–Fock": 21.76, "MP2": 18.6, "CCSD(T)": 19.05, "ZBL": 30.82, "Kr–C": 32.58, "Molière": 44.13}, {"distance_Å": 1.4, "r²SCAN": 10.33, "LDA": 8.842, "PBE0": 10.57, "ωB97M-V": 10.51, "Hartree–Fock": 13.52, "MP2": 10.48, "CCSD(T)": 10.87, "ZBL": 22.04, "Kr–C": 22.98, "Molière": 30.73}, {"distance_Å": 1.5, "r²SCAN": 4.836, "LDA": 3.469, "PBE0": 5.059, "ωB97M-V": 5.01, "Hartree–Fock": 7.91, "MP2": 5.002, "CCSD(T)": 5.331, "ZBL": 15.97, "Kr–C": 16.33, "Molière": 21.51}, {"distance_Å": 1.6, "r²SCAN": 1.241, "LDA": -0.028, "PBE0": 1.451, "ωB97M-V": 1.421, "Hartree–Fock": 4.223, "MP2": 1.419, "CCSD(T)": 1.695, "ZBL": 11.71, "Kr–C": 11.68, "Molière": 15.12}, {"distance_Å": 1.8, "r²SCAN": -2.325, "LDA": -3.469, "PBE0": -2.137, "ωB97M-V": -2.123, "Hartree–Fock": 0.554, "MP2": -2.137, "CCSD(T)": -1.945, "ZBL": 6.511, "Kr–C": 6.06, "Molière": 7.557}, {"distance_Å": 2.0, "r²SCAN": -3.252, "LDA": -4.343, "PBE0": -3.085, "ωB97M-V": -3.159, "Hartree–Fock": -0.879, "MP2": -3.072, "CCSD(T)": -2.959, "ZBL": 3.76, "Kr–C": 3.191, "Molière": 3.825}], "closest_approach": {"about": "The turning point of a head-on collision with that energy in the centre-of-mass frame, by interpolating each method's energies.", "values": [{"energy_eV": 1, "distance_Å": {"r²SCAN": 1.609, "LDA": 1.565, "PBE0": 1.617, "ωB97M-V": 1.616, "Hartree–Fock": 1.763, "MP2": 1.616, "CCSD(T)": 1.626, "ZBL": 2.534, "Kr–C": 2.371, "Molière": 2.402}, "formulas'_errors_in_%_of_r²SCAN's_distance": {"ZBL": 57.5, "Kr–C": 47.3, "Molière": 49.3}, "of_the_methods_but_Hartree–Fock": {"spread_in_%_of_r²SCAN's_distance": 3.8, "against_ZBL": "all stop the atoms closer together"}}, {"energy_eV": 3, "distance_Å": {"r²SCAN": 1.545, "LDA": 1.511, "PBE0": 1.551, "ωB97M-V": 1.55, "Hartree–Fock": 1.648, "MP2": 1.55, "CCSD(T)": 1.558, "ZBL": 2.086, "Kr–C": 2.019, "Molière": 2.072}, "formulas'_errors_in_%_of_r²SCAN's_distance": {"ZBL": 35.0, "Kr–C": 30.7, "Molière": 34.1}, "of_the_methods_but_Hartree–Fock": {"spread_in_%_of_r²SCAN's_distance": 3.1, "against_ZBL": "all stop the atoms closer together"}}, {"energy_eV": 10, "distance_Å": {"r²SCAN": 1.405, "LDA": 1.383, "PBE0": 1.409, "ωB97M-V": 1.408, "Hartree–Fock": 1.458, "MP2": 1.407, "CCSD(T)": 1.413, "ZBL": 1.652, "Kr–C": 1.647, "Molière": 1.719}, "formulas'_errors_in_%_of_r²SCAN's_distance": {"ZBL": 17.6, "Kr–C": 17.2, "Molière": 22.3}, "of_the_methods_but_Hartree–Fock": {"spread_in_%_of_r²SCAN's_distance": 2.2, "against_ZBL": "all stop the atoms closer together"}}, {"energy_eV": 30, "distance_Å": {"r²SCAN": 1.202, "LDA": 1.19, "PBE0": 1.204, "ωB97M-V": 1.204, "Hartree–Fock": 1.227, "MP2": 1.203, "CCSD(T)": 1.206, "ZBL": 1.308, "Kr–C": 1.323, "Molière": 1.407}, "formulas'_errors_in_%_of_r²SCAN's_distance": {"ZBL": 8.8, "Kr–C": 10.1, "Molière": 17.0}, "of_the_methods_but_Hartree–Fock": {"spread_in_%_of_r²SCAN's_distance": 1.4, "against_ZBL": "all stop the atoms closer together"}}, {"energy_eV": 100, "distance_Å": {"r²SCAN": 0.927, "LDA": 0.922, "PBE0": 0.927, "ωB97M-V": 0.928, "Hartree–Fock": 0.934, "MP2": 0.927, "CCSD(T)": 0.928, "ZBL": 0.98, "Kr–C": 0.997, "Molière": 1.08}, "formulas'_errors_in_%_of_r²SCAN's_distance": {"ZBL": 5.7, "Kr–C": 7.6, "Molière": 16.6}, "of_the_methods_but_Hartree–Fock": {"spread_in_%_of_r²SCAN's_distance": 0.7, "against_ZBL": "all stop the atoms closer together"}}, {"energy_eV": 300, "distance_Å": {"r²SCAN": 0.702, "LDA": 0.7, "PBE0": 0.702, "ωB97M-V": 0.702, "Hartree–Fock": 0.704, "MP2": 0.702, "CCSD(T)": 0.702, "ZBL": 0.723, "Kr–C": 0.737, "Molière": 0.802}, "formulas'_errors_in_%_of_r²SCAN's_distance": {"ZBL": 3.0, "Kr–C": 5.0, "Molière": 14.3}, "of_the_methods_but_Hartree–Fock": {"spread_in_%_of_r²SCAN's_distance": 0.4, "against_ZBL": "all stop the atoms closer together"}}, {"energy_eV": 1000, "distance_Å": {"r²SCAN": 0.4915, "LDA": 0.4902, "PBE0": 0.4913, "ωB97M-V": 0.4916, "Hartree–Fock": 0.4924, "MP2": 0.4917, "CCSD(T)": 0.4917, "ZBL": 0.4907, "Kr–C": 0.501, "Molière": 0.532}, "formulas'_errors_in_%_of_r²SCAN's_distance": {"ZBL": -0.2, "Kr–C": 1.9, "Molière": 8.2}, "of_the_methods_but_Hartree–Fock": {"spread_in_%_of_r²SCAN's_distance": 0.3, "against_ZBL": "they disagree on the sign"}}, {"energy_eV": 3000, "distance_Å": {"r²SCAN": 0.3252, "LDA": 0.3248, "PBE0": 0.3252, "ωB97M-V": 0.3253, "Hartree–Fock": 0.3255, "MP2": 0.3253, "CCSD(T)": 0.3253, "ZBL": 0.3247, "Kr–C": 0.3298, "Molière": 0.3347}, "formulas'_errors_in_%_of_r²SCAN's_distance": {"ZBL": -0.2, "Kr–C": 1.4, "Molière": 2.9}, "of_the_methods_but_Hartree–Fock": {"spread_in_%_of_r²SCAN's_distance": 0.2, "against_ZBL": "all stop the atoms farther apart"}}]}, "momentum_transfer_cross_section": {"about": "The classical scattering integral of 1 − cos θ over the impact area, at that energy in the centre-of-mass frame, by our own quadrature. A calculated curve counts only where it's positive, so the pair's attraction is left out. The nuclear stopping is the energy that the moving atom loses to one at rest, integrated over the impact area, and so is that area times half its loss in a head-on collision. It's for the elements' mean masses, and leaves out electronic stopping.", "values": [{"energy_eV": 100, "area_Å²": {"r²SCAN": 3.25, "LDA": 3.21, "PBE0": 3.26, "ωB97M-V": 3.26, "Hartree–Fock": 3.32, "MP2": 3.25, "CCSD(T)": 3.27, "ZBL": 3.61, "Kr–C": 3.74, "Molière": 4.34}, "formulas'_errors_in_%_of_r²SCAN's_area": {"ZBL": 11.1, "Kr–C": 15.1, "Molière": 33.4}, "nuclear_stopping": {"P on Ge": {"energy_in_the_laboratory_eV": 143, "eV_Å²": {"r²SCAN": 195.0, "ZBL": 216.0}}, "Ge on P": {"energy_in_the_laboratory_eV": 334, "eV_Å²": {"r²SCAN": 456.0, "ZBL": 507.0}}}}, {"energy_eV": 300, "area_Å²": {"r²SCAN": 1.89, "LDA": 1.88, "PBE0": 1.89, "ωB97M-V": 1.89, "Hartree–Fock": 1.9, "MP2": 1.89, "CCSD(T)": 1.89, "ZBL": 2.04, "Kr–C": 2.12, "Molière": 2.51}, "formulas'_errors_in_%_of_r²SCAN's_area": {"ZBL": 7.9, "Kr–C": 12.2, "Molière": 33.0}, "nuclear_stopping": {"P on Ge": {"energy_in_the_laboratory_eV": 428, "eV_Å²": {"r²SCAN": 339.0, "ZBL": 365.0}}, "Ge on P": {"energy_in_the_laboratory_eV": 1003, "eV_Å²": {"r²SCAN": 795.0, "ZBL": 857.0}}}}, {"energy_eV": 1000, "area_Å²": {"r²SCAN": 0.975, "LDA": 0.97, "PBE0": 0.975, "ωB97M-V": 0.976, "Hartree–Fock": 0.978, "MP2": 0.975, "CCSD(T)": 0.976, "ZBL": 0.984, "Kr–C": 1.03, "Molière": 1.19}, "formulas'_errors_in_%_of_r²SCAN's_area": {"ZBL": 1.0, "Kr–C": 5.2, "Molière": 22.2}, "nuclear_stopping": {"P on Ge": {"energy_in_the_laboratory_eV": 1426, "eV_Å²": {"r²SCAN": 583.0, "ZBL": 589.0}}, "Ge on P": {"energy_in_the_laboratory_eV": 3345, "eV_Å²": {"r²SCAN": 1370.0, "ZBL": 1380.0}}}}, {"energy_eV": 3000, "area_Å²": {"r²SCAN": 0.456, "LDA": 0.454, "PBE0": 0.456, "ωB97M-V": 0.456, "Hartree–Fock": 0.457, "MP2": 0.456, "CCSD(T)": 0.456, "ZBL": 0.456, "Kr–C": 0.473, "Molière": 0.512}, "formulas'_errors_in_%_of_r²SCAN's_area": {"ZBL": 0.0, "Kr–C": 3.8, "Molière": 12.3}, "nuclear_stopping": {"P on Ge": {"energy_in_the_laboratory_eV": 4279, "eV_Å²": {"r²SCAN": 818.0, "ZBL": 818.0}}, "Ge on P": {"energy_in_the_laboratory_eV": 10035, "eV_Å²": {"r²SCAN": 1920.0, "ZBL": 1920.0}}}}]}, "electronic_states": {"about": "In r²SCAN. The screening is the energy as a share of the bare nuclei's repulsion. The spin is the excess of electrons with one spin over those with the other, or 2S. Where S² is well over S(S + 1), the determinant mixes several spin states, and its spin needn't be the true ground state's. Other methods' spins are given where their lowest configuration's differs. A dipole is positive if the second atom's end is. The next configuration's energy is over the lowest's, and is given only where one that was run lies within 1 eV. It has to differ in its numbers of σ, π, δ or φ electrons, or of doubly filled orbitals.", "values": [{"distance_Å": 0.2, "screening": 0.263, "electrons": "21 σ, 20 π, 6 δ", "spin": 3, "S²": 3.76, "highest_filled_level_eV": -4.6, "dipole_D": -0.03, "starts_tried": 17}, {"distance_Å": 0.25, "screening": 0.205, "electrons": "21 σ, 21 π, 5 δ", "spin": 3, "S²": 3.76, "highest_filled_level_eV": -3.63, "dipole_D": -0.17, "next_configuration_eV": 0.32, "starts_tried": 22}, {"distance_Å": 0.3, "screening": 0.16, "electrons": "21 σ, 22 π, 4 δ", "spin": 3, "S²": 3.75, "highest_filled_level_eV": -3.13, "dipole_D": -0.21, "next_configuration_eV": 0.44, "starts_tried": 18}, {"distance_Å": 0.35, "screening": 0.126, "electrons": "21 σ, 22 π, 4 δ", "spin": 3, "S²": 3.75, "highest_filled_level_eV": -3.27, "dipole_D": -1.74, "next_configuration_eV": 0.97, "starts_tried": 15}, {"distance_Å": 0.4, "screening": 0.101, "electrons": "21 σ, 22 π, 4 δ", "spin": 3, "S²": 3.75, "highest_filled_level_eV": -3.53, "dipole_D": -2.79, "next_configuration_eV": 0.86, "starts_tried": 16}, {"distance_Å": 0.45, "screening": 0.0827, "electrons": "22 σ, 21 π, 4 δ", "spin": 1, "S²": 0.76, "highest_filled_level_eV": -2.83, "dipole_D": -1.0, "starts_tried": 14}, {"distance_Å": 0.5, "screening": 0.0689, "electrons": "22 σ, 21 π, 4 δ", "spin": 1, "S²": 0.76, "highest_filled_level_eV": -2.05, "dipole_D": -1.39, "starts_tried": 8}, {"distance_Å": 0.6, "screening": 0.0466, "electrons": "22 σ, 21 π, 4 δ", "spin": 1, "S²": 0.75, "highest_filled_level_eV": -1.37, "dipole_D": -2.8, "next_configuration_eV": 0.38, "starts_tried": 8}, {"distance_Å": 0.7, "screening": 0.0307, "electrons": "23 σ, 20 π, 4 δ", "spin": 1, "S²": 0.75, "highest_filled_level_eV": -2.38, "dipole_D": 0.54, "starts_tried": 8}, {"distance_Å": 0.8, "screening": 0.0209, "electrons": "23 σ, 20 π, 4 δ", "spin": 1, "S²": 0.75, "highest_filled_level_eV": -3.03, "dipole_D": 0.28, "starts_tried": 6}, {"distance_Å": 0.9, "screening": 0.0147, "electrons": "23 σ, 20 π, 4 δ", "spin": 1, "S²": 0.76, "highest_filled_level_eV": -3.48, "dipole_D": 0.09, "starts_tried": 6}, {"distance_Å": 1.0, "screening": 0.0105, "electrons": "23 σ, 20 π, 4 δ", "spin": 1, "S²": 0.76, "highest_filled_level_eV": -3.87, "dipole_D": 0.0, "starts_tried": 6}, {"distance_Å": 1.1, "screening": 0.00754, "electrons": "23 σ, 20 π, 4 δ", "spin": 1, "S²": 0.76, "highest_filled_level_eV": -4.32, "dipole_D": 0.02, "starts_tried": 6}, {"distance_Å": 1.2, "screening": 0.00525, "electrons": "23 σ, 20 π, 4 δ", "spin": 1, "S²": 0.76, "highest_filled_level_eV": -4.83, "dipole_D": 0.13, "starts_tried": 6}, {"distance_Å": 1.3, "screening": 0.00347, "electrons": "23 σ, 20 π, 4 δ", "spin": 1, "S²": 0.76, "highest_filled_level_eV": -5.36, "dipole_D": 0.31, "starts_tried": 6}, {"distance_Å": 1.4, "screening": 0.00209, "electrons": "23 σ, 20 π, 4 δ", "spin": 1, "S²": 0.76, "highest_filled_level_eV": -5.84, "dipole_D": 0.51, "starts_tried": 8}, {"distance_Å": 1.5, "screening": 0.00105, "electrons": "23 σ, 20 π, 4 δ", "spin": 1, "S²": 0.76, "highest_filled_level_eV": -6.24, "dipole_D": 0.69, "starts_tried": 8}, {"distance_Å": 1.6, "screening": 0.000287, "electrons": "23 σ, 20 π, 4 δ", "spin": 1, "S²": 0.76, "highest_filled_level_eV": -6.55, "dipole_D": 0.85, "starts_tried": 8}, {"distance_Å": 1.8, "screening": -0.000606, "electrons": "23 σ, 20 π, 4 δ", "spin": 1, "S²": 0.76, "highest_filled_level_eV": -6.63, "dipole_D": 1.15, "next_configuration_eV": 0.77, "starts_tried": 8}, {"distance_Å": 2.0, "screening": -0.000941, "electrons": "23 σ, 20 π, 4 δ", "spin": 1, "S²": 0.76, "highest_filled_level_eV": -6.21, "dipole_D": 1.44, "next_configuration_eV": 0.08, "starts_tried": 24}]}, "convergence_with_the_basis": [{"distance_Å": 0.35, "r²SCAN_eV": {"double_zeta": 2508.3, "triple_zeta": 2480.1, "quadruple_zeta": 2477.6}, "triple_over_quadruple_in_%": 0.1}, {"distance_Å": 0.7, "r²SCAN_eV": {"double_zeta": 305.8, "triple_zeta": 303.3, "quadruple_zeta": 303.1}, "triple_over_quadruple_in_%": 0.1}, {"distance_Å": 1.2, "r²SCAN_eV": {"double_zeta": 30.59, "triple_zeta": 30.27, "quadruple_zeta": 30.16}, "triple_over_quadruple_in_%": 0.3}, {"distance_Å": 1.5, "r²SCAN_eV": {"double_zeta": 4.995, "triple_zeta": 4.836, "quadruple_zeta": 4.811}, "triple_over_quadruple_in_%": 0.5}], "against_VASP": {"about": "How close VASP's PAW files can come. These are other runs than those above: r²SCAN without spin and with Fermi smearing of 0.3 eV, for the pair and its atoms, so that both codes treat spin and occupations alike. The values are free energies. VASP had its PBE-made files, a cubic box of 11 Å and the stated cutoff. Its error is against PySCF with all electrons, and includes those of its frozen cores, its overlapping spheres, its cutoff and its box, and that of PySCF's basis. The box's reached 3.5% in tests with Cs, at 3 eV. VASP's error is given as a percentage only where the all-electron repulsion is over 3 eV. A null is a run that didn't converge or finish, as VASP's may not where its spheres overlap far.", "values": [{"distance_Å": 0.8, "all_electrons_eV": 178.9, "VASP_eV": {"P and Ge at 400 eV": 139.7, "P and Ge_d at 400 eV": 161.5, "P_h and Ge_sv_GW at 900 eV": 138.2}, "error_in_%": {"P and Ge at 400 eV": -21.9, "P and Ge_d at 400 eV": -9.7, "P_h and Ge_sv_GW at 900 eV": -22.7}}, {"distance_Å": 0.9, "all_electrons_eV": 111.3, "VASP_eV": {"P and Ge at 400 eV": 101.6, "P and Ge_d at 400 eV": 107.2, "P_h and Ge_sv_GW at 900 eV": 89.98}, "error_in_%": {"P and Ge at 400 eV": -8.7, "P and Ge_d at 400 eV": -3.7, "P_h and Ge_sv_GW at 900 eV": -19.2}}, {"distance_Å": 1.0, "all_electrons_eV": 71.42, "VASP_eV": {"P and Ge at 400 eV": 72.31, "P and Ge_d at 400 eV": 72.04, "P_h and Ge_sv_GW at 900 eV": 61.25}, "error_in_%": {"P and Ge at 400 eV": 1.2, "P and Ge_d at 400 eV": 0.9, "P_h and Ge_sv_GW at 900 eV": -14.2}}, {"distance_Å": 1.1, "all_electrons_eV": 46.04, "VASP_eV": {"P and Ge at 400 eV": 49.57, "P and Ge_d at 400 eV": 47.9, "P_h and Ge_sv_GW at 900 eV": 41.92}, "error_in_%": {"P and Ge at 400 eV": 7.6, "P and Ge_d at 400 eV": 4.0, "P_h and Ge_sv_GW at 900 eV": -9.0}}, {"distance_Å": 1.2, "all_electrons_eV": 28.96, "VASP_eV": {"P and Ge at 400 eV": 32.12, "P and Ge_d at 400 eV": 30.56, "P_h and Ge_sv_GW at 900 eV": 27.7}, "error_in_%": {"P and Ge at 400 eV": 10.9, "P and Ge_d at 400 eV": 5.5, "P_h and Ge_sv_GW at 900 eV": -4.3}}, {"distance_Å": 1.3, "all_electrons_eV": 17.16, "VASP_eV": {"P and Ge at 400 eV": 19.23, "P and Ge_d at 400 eV": 18.13, "P_h and Ge_sv_GW at 900 eV": 16.99}, "error_in_%": {"P and Ge at 400 eV": 12.0, "P and Ge_d at 400 eV": 5.6, "P_h and Ge_sv_GW at 900 eV": -1.0}}, {"distance_Å": 1.4, "all_electrons_eV": 9.035, "VASP_eV": {"P and Ge at 400 eV": 10.18, "P and Ge_d at 400 eV": 9.488, "P_h and Ge_sv_GW at 900 eV": 9.122}, "error_in_%": {"P and Ge at 400 eV": 12.7, "P and Ge_d at 400 eV": 5.0, "P_h and Ge_sv_GW at 900 eV": 1.0}}, {"distance_Å": 1.5, "all_electrons_eV": 3.542, "VASP_eV": {"P and Ge at 400 eV": 4.127, "P and Ge_d at 400 eV": 3.685, "P_h and Ge_sv_GW at 900 eV": 3.617}, "error_in_%": {"P and Ge at 400 eV": 16.5, "P and Ge_d at 400 eV": 4.0, "P_h and Ge_sv_GW at 900 eV": 2.1}}, {"distance_Å": 1.6, "all_electrons_eV": -0.062, "VASP_eV": {"P and Ge at 400 eV": 0.232, "P and Ge_d at 400 eV": -0.067, "P_h and Ge_sv_GW at 900 eV": -0.028}}, {"distance_Å": 1.8, "all_electrons_eV": -3.747, "VASP_eV": {"P and Ge at 400 eV": -3.667, "P and Ge_d at 400 eV": -3.795, "P_h and Ge_sv_GW at 900 eV": -3.737}}, {"distance_Å": 2.0, "all_electrons_eV": -4.945, "VASP_eV": {"P and Ge at 400 eV": -4.931, "P and Ge_d at 400 eV": -4.965, "P_h and Ge_sv_GW at 900 eV": -4.947}}]}, "run_times": ["a free atom's levels in PySCF, in r²SCAN and then Hartree–Fock, to choose its frozen core, 2 runs (1 atoms): 3 s each on 16 vCPUs (AMD EPYC).", "all-electron runs of a free atom in PySCF: a search of its configurations in r²SCAN, and then LDA, PBE0, ωB97M-V, Hartree–Fock, MP2 and CCSD(T), 2 runs (1 atoms): 10 to 30 s each on 16 vCPUs (AMD EPYC).", "all-electron runs of the pair at each distance in PySCF: a search of its configurations in r²SCAN, and then LDA, PBE0, ωB97M-V, Hartree–Fock, MP2 and CCSD(T) (2 atoms): 2,343 s on 32 vCPUs (AMD EPYC).", "a search of the pair's configurations, in all-electron Hartree–Fock in PySCF (2 atoms): 155 s on 16 vCPUs (AMD EPYC).", "a wider search of the pair's configurations, in all-electron r²SCAN in PySCF (2 atoms): 283 s on 32 vCPUs (AMD EPYC).", "all-electron r²SCAN single points without spin in PySCF, of the pair and its atoms (2 atoms): 65 s on 16 vCPUs (AMD EPYC)."]}